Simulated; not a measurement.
{"formula": "Zr2P", "space_group": "Pnma", "property": "optical response and colour of a metal", "method": {"name": "r²SCAN", "program": "dft", "known_error": "In our tests on 21 metals, its reflectance near 633 nm missed the measured one by 4 percentage points in the median, but by 19 to 28 in copper, TiN and AuAl₂, and in an earlier test by 38 in VN."}, "notes": ["The spectrum is that of independent particles, without local fields or spin–orbit coupling. The free electrons' damping isn't calculated, but taken as 0.1 eV. The transitions between bands are smeared by 0.1 eV, and their lifetimes, which would smooth peaks and dips, are left out.", "A reflectance is a flat surface's at normal incidence, and the colour is that of its mirror reflection in daylight. They and ε are means over polarisations. The film is free-standing and has that mean ε, and the sunlight is AM1.5G. The sphere is far smaller than the wavelength, and a value for a range is a mean over photon energy.", "The lowest plasmon is taken as the first energy at which ε₁ rises through zero with an ε₂ under 2, or under 5 if that zero is sharp. The strongest peak of energy loss can lie far higher. Over 8 eV ε₁ often grazes zero, so the plasmon can be many eV wide, and another zero could have counted. Its energy hasn't been tested against measurement."], "caution": "The crystal's structure or ground state is in some doubt; see the notes after the results.", "values": {"unscreened_plasma_energy_of_free_electrons_eV": 2.64, "least_unscreened_plasma_energy_over_polarisations_eV": 2.31, "polarisation_of_plasmon_and_onset": "along b", "lowest_plasmon_eV": 18.3, "interband_onset_eV": null, "reflectance_percent": {"450 nm": 46, "550 nm": 49, "633 nm": 53, "650 nm": 54}, "permittivity_at_633_nm": {"ε1": 0.98, "ε2": 20}, "interband_ε2": {"0.5 eV": 49, "0.75 eV": 42, "1 eV": 37, "1.25 eV": 29, "1.5 eV": 26, "2 eV": 20, "3 eV": 13, "5 eV": 10}, "colour_CIELAB": {"L*": 76, "a*": 2, "b*": 4, "C*": 5}, "sunlight_absorbed_by_an_opaque_piece_percent": 46, "daylight_through_a_10_nm_film_percent": 26, "width_of_hyperbolic_range_eV": 0.0, "absorption_of_a_small_sphere_in_water_um2_per_um3": {"400 to 700 nm": 15, "700 to 1350 nm": 4.7}, "mean_interband_ε2_from_800_to_2500_nm": 36}, "structure": {"cell": {"a": 7.034, "b": 3.666, "c": 8.733}, "sites": [["Zr", "4c", 0.0283, 0.25, 0.1713], ["Zr", "4c", 0.1441, 0.25, 0.5601], ["P", "4c", 0.2621, 0.25, 0.8548]], "relaxed_in": "r²SCAN", "starting_structure": "a calculated one from the Alexandria database"}, "ground_state": {"method": "r²SCAN", "program": "dft", "energy_above_hull_meV_per_atom": 20, "magnetic_order": "none"}, "notes_on_the_results": {"notes": ["The free electrons' plasma energy is 2.64 eV (2.3 along a, 3.1 along b and 2.5 along c). The plasmon is given for light polarised along b, where the crystal conducts best. That polarisation's ε₁ first rises through zero at 0.51 eV, but with an ε₂ of 43 that is too damped to count as a plasmon. The lowest zero that is sharp, or has little loss, is the plasmon at 18.30 eV.", "For light polarised along b, the ε₂ of the transitions between bands is already over 1 at 0.3 eV, the lowest energy that is looked at, so no onset is given. A clear window, in which it stays under 1 just above the plasmon, is looked for only where the plasmon lies under 5 eV.", "The absorption of a small sphere of it in water has no strong, clear peak between 0.5 and 5 eV, but rises to 47 μm² per μm³ by 5 eV. The sphere's plasmon needs ε₁ near −3.5 and a small ε₂.", "From 4.69 eV to 5.94 eV, ε₁ is negative for one polarisation and positive for another, and that is the widest of several such stretches. But to count as hyperbolic it has to be larger in size than ε₂ in both, and no such range is 0.05 eV wide. Within that stretch it comes nearest at 5.51 eV, where ε is −1.2 + 8.7i along a, −0.44 + 9.9i along b and 1.2 + 8.5i along c.", "The remaining notes are on the crystal's structure and ground state.", "Another structure of this formula, one built by analogy with a form of Hf₂P, in space group Pnnm, lies 18 meV per atom below the crystal.", "Another structure of this formula, one from the Materials Project in space group Cmmm, lies 14 meV per atom below the crystal."]}, "run_times": {"this_property": ["r²SCAN single point with independent-particle optics (12 atoms, 270 k-points, 135-point k-mesh for the optics, 166 bands, k·p interpolation between the k-points): 90 s on 4 vCPUs (AMD EPYC)."]}}